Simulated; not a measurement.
{"material": "amorphous SiO₂/largely crystalline HfO₂ with an oxide layer of Mo, at 3.6×10¹⁴ cations/cm²", "family": "thinner and thicker dipole layers between amorphous silica and largely crystalline hafnia", "design": {"dopant": "Mo", "codopant": null, "share": 50, "cations": 4}, "added_cations_1e14_per_cm2": {"Mo": 3.63}, "method": "Learned potentials made this structure. NEP89 quenched the two films, and PET-MAD relaxed them, and then, with every mass set to 25 u, melted the middle of the stack at 5000 K, held it at 3200 K for 4.5 ps, cooled it to 1400 K in 9 ps and then to 100 K, and relaxed it. r²SCAN at 500 eV (PAW, Γ point, dipole correction) then relaxed it for up to 12 steps, towards 0.12 eV/Å. Atoms tagged 0 stayed where the potentials put them, and those tagged 2 moved as one body. The undoped stacks' and crystalline oxides' values were calculated beforehand in the DFT code, with the same PAW files. A threshold shift is the vacuum step of a blank, which is the same stack with a layer of HfO₂, less this stack's. The blank's layer has as many cations as this one. What HSE06 adds to the blank is taken from a blank with eight. No cell was tested for whether bonds still join the silica to the hafnia.", "check_against_measurements": "At this dose the method failed its check. With La, Al and Y, mean shifts from the blank were 0.165 V off, where predicting no shift gives 0.166, though the three came out in the measured order. From the stack with no layer, which wasn't the check's zero, they were 0.05 V off. The measured values were interpolated or scaled from other doses, and the other elements and quantities are unchecked at this one. No measured shift was compared for Mo.", "limits": "There is no silicon channel, gate metal or fixed charge, and the layer was put at the interface by hand. The potentials have no explicit long-range electrostatics. PET-MAD's energies favour large dipoles more than r²SCAN's do, so it probably exaggerates differences between layers. The slab's free faces can set its gap. The melt's height is fixed by an assumed volume for each oxide, which the added thickness mostly repeats.", "note": "This is one small glass. Its step scatters from glass to glass by 0.6 to 1.2 V, depending on the layer, so only the mean of many is a prediction. A state's shares are as the DFT code divides it among the atoms, and another division would give other shares.", "zero_of_the_shifts": "The blank only adds HfO₂ to HfO₂, which should shift nothing, yet its vacuum step lies 0.21 ± 0.05 V from that of the stack with no layer, for an unknown cause. So the zero of these shifts is unsure by about that much, and those from the blank were mostly more negative than the measured ones. This layer's mean shift is negative from the blank and positive from the stack with no layer, so the calculation doesn't show which way it moves a threshold.", "r2SCAN": {"vacuum_step_hafnia_less_silica_eV": -1.334, "slab_gap_eV": 2.659, "highest_filled_state_shares": {"O": 0.95, "Si": 0.0, "Hf": 0.04, "Mo": 0.0}, "lowest_empty_state_shares": {"O": 0.38, "Si": 0.0, "Hf": 0.05, "Mo": 0.57}, "threshold_shift_V": 0.062, "largest_force_left_eV_per_angstrom": 0.08, "dopants": {"Mo": {"effective_coordination_number": 3.89, "oxygen_bond_angstrom": 1.797, "share_of_its_oxygens_on_Si": 0.12, "share_of_its_oxygens_on_Hf": 0.65}}, "Si_O_Si_bridges": 47, "oxygens_on_one_Si": 2, "O_O_bonds": 0}, "structure_from_the_learned_potentials": {"cell_angstrom": [10.5, 10.5, 29.0], "elements": "O Si O O O Si Si Si Si O O Si O O O O Si O O O O O O Si O Si O O O O O Si O O O O Si O O Si O O Si O Si Si O O O Si Si Si Si O Si Si O Si O O O Si Si O O O O O O O O O O Hf O O O Hf Hf Hf O O O Hf O O O O Hf Hf Hf Hf O Hf Hf O O O O O Hf Hf O O O Hf Hf Hf O O O O O O O Hf O O O O O O O Hf O O Hf Hf Hf O O Hf O O O O Hf O O O O O O Hf O O O O Mo O O O Mo O Mo O O Mo O O", "tags": "1001110111111100000110001101011101111010101110000101000111010000011100012222111221212111111121221122212122212222111211122112121221112211221122121111111111111111", "positions_angstrom": [[3.711, 8.94, 11.696], [4.524, 10.298, 5.942], [1.972, 4.996, 6.488], [3.3, 0.179, 9.692], [1.975, 4.898, 10.878], [3.336, 1.254, 10.884], [3.104, 3.962, 7.058], [9.772, 5.827, 13.663], [5.191, 8.45, 11.141], [1.358, 8.876, 10.082], [8.65, 4.874, 13.029], [10.102, 8.222, 12.287], [2.225, 0.501, 11.835], [7.103, 2.543, 10.14], [4.598, 0.019, 7.58], [3.506, 0.895, 5.279], [0.924, 6.164, 6.953], [7.426, 4.479, 6.335], [9.435, 8.549, 8.652], [0.701, 5.754, 12.95], [6.667, 8.849, 11.704], [1.912, 10.171, 6.884], [0.801, 6.593, 8.522], [9.848, 1.529, 6.286], [9.424, 7.389, 13.497], [7.199, 4.667, 12.41], [3.828, 8.836, 5.718], [7.257, 0.784, 12.09], [4.62, 3.964, 6.391], [5.986, 5.559, 13.003], [4.505, 4.394, 10.974], [0.199, 7.821, 9.481], [3.237, 8.404, 8.236], [4.851, 1.519, 11.405], [7.237, 5.498, 15.539], [3.341, 5.594, 12.975], [2.126, 9.371, 11.496], [7.57, 10.186, 7.535], [6.648, 3.166, 12.623], [2.565, 8.672, 6.762], [9.191, 9.536, 12.172], [9.697, 3.078, 6.693], [6.412, 2.014, 11.529], [4.938, 6.876, 11.099], [4.683, 5.62, 12.054], [2.15, 1.126, 6.162], [9.974, 0.565, 7.599], [9.91, 5.659, 6.569], [6.497, 2.114, 6.922], [3.168, 4.136, 10.072], [7.138, 0.727, 6.352], [7.854, 9.973, 11.402], [8.919, 4.444, 7.041], [8.658, 4.427, 8.66], [4.135, 9.626, 8.865], [7.334, 4.055, 9.554], [5.374, 9.018, 9.638], [1.946, 4.895, 12.505], [6.092, 4.233, 8.537], [1.137, 8.702, 12.608], [2.488, 2.455, 7.058], [8.942, 10.105, 8.418], [6.124, 3.7, 6.994], [1.508, 7.546, 6.279], [8.492, 1.073, 5.507], [7.341, 5.033, 10.827], [8.377, 10.436, 9.92], [10.038, 7.334, 10.898], [3.309, 4.565, 8.523], [6.03, 0.002, 5.406], [0.724, 1.404, 5.429], [2.764, 2.589, 10.22], [3.619, 2.773, 21.903], [5.369, 3.89, 22.184], [0.122, 5.3, 21.703], [5.362, 5.26, 23.653], [3.662, 4.372, 18.086], [7.156, 0.339, 19.64], [7.082, 5.628, 19.596], [7.122, 1.306, 23.294], [7.119, 0.05, 21.712], [8.983, 1.36, 19.942], [1.868, 0.01, 23.666], [5.45, 2.889, 18.393], [7.116, 8.024, 21.895], [5.301, 9.42, 20.096], [1.993, 9.529, 20.078], [9.158, 9.055, 16.342], [0.202, 10.23, 16.263], [3.547, 0.395, 19.643], [10.405, 5.475, 19.581], [2.009, 3.103, 18.287], [3.607, 5.3, 21.703], [8.906, 2.701, 18.45], [8.872, 3.888, 22.187], [8.865, 5.263, 23.654], [1.753, 8.817, 16.173], [5.425, 4.182, 20.011], [8.874, 0.011, 23.664], [5.369, 0.011, 23.667], [5.366, 9.141, 22.194], [3.517, 5.66, 19.584], [3.616, 0.049, 21.71], [3.662, 1.888, 18.194], [0.121, 2.773, 21.905], [3.612, 6.552, 23.288], [1.869, 3.891, 22.191], [0.188, 0.019, 19.591], [0.12, 0.051, 21.706], [0.115, 8.025, 21.898], [5.373, 2.453, 23.714], [1.861, 7.704, 23.718], [8.808, 4.118, 20.055], [1.611, 6.648, 19.32], [5.378, 1.457, 19.885], [3.62, 1.304, 23.294], [6.944, 7.036, 18.026], [2.164, 0.825, 16.376], [9.379, 6.165, 17.6], [1.872, 2.453, 23.721], [5.367, 7.701, 23.716], [8.836, 6.73, 19.874], [10.194, 0.974, 17.737], [7.114, 6.554, 23.283], [0.112, 3.897, 18.251], [7.112, 5.299, 21.699], [5.392, 8.274, 18.463], [8.867, 9.141, 22.19], [0.121, 1.302, 23.294], [1.734, 3.321, 16.08], [1.94, 4.213, 20.045], [8.665, 8.2, 18.131], [7.123, 2.774, 21.9], [8.862, 7.703, 23.715], [8.784, 3.194, 16.354], [0.325, 8.795, 18.227], [1.865, 9.141, 22.191], [3.614, 8.024, 21.904], [4.128, 9.928, 17.848], [7.25, 4.3, 18.045], [1.866, 5.261, 23.665], [8.87, 2.454, 23.721], [8.866, 9.372, 19.924], [0.115, 6.555, 23.288], [5.276, 1.854, 16.345], [5.259, 6.724, 19.827], [3.39, 1.662, 14.436], [3.606, 7.294, 17.923], [8.583, 4.966, 16.386], [7.017, 9.507, 18.123], [1.675, 1.49, 19.544], [4.614, 9.888, 15.219], [4.053, 0.582, 16.268], [7.143, 1.759, 18.182], [1.771, 2.262, 14.684], [1.715, 3.415, 13.199], [9.954, 5.333, 15.172], [1.82, 7.622, 17.516], [0.373, 1.101, 14.651], [1.393, 6.249, 16.677]]}, "structure_after_r2SCAN": {"cell_angstrom": [10.5, 10.5, 29.0], "elements": "O Si O O O Si Si Si Si O O Si O O O O Si O O O O O O Si O Si O O O O O Si O O O O Si O O Si O O Si O Si Si O O O Si Si Si Si O Si Si O Si O O O Si Si O O O O O O O O O O Hf O O O Hf Hf Hf O O O Hf O O O O Hf Hf Hf Hf O Hf Hf O O O O O Hf Hf O O O Hf Hf Hf O O O O O O O Hf O O O O O O O Hf O O Hf Hf Hf O O Hf O O O O Hf O O O O O O Hf O O O O Mo O O O Mo O Mo O O Mo O O", "tags": "1001110111111100000110001101011101111010101110000101000111010000011100012222111221212111111121221122212122212222111211122112121221112211221122121111111111111111", "positions_angstrom": [[3.734, 8.904, 11.67], [4.524, 10.298, 5.942], [1.972, 4.996, 6.488], [3.312, 0.169, 9.704], [1.992, 4.799, 10.957], [3.372, 1.233, 10.904], [3.104, 3.962, 7.058], [9.793, 5.837, 13.756], [5.23, 8.459, 11.121], [1.357, 8.885, 10.073], [8.616, 4.858, 13.252], [10.13, 8.203, 12.271], [2.268, 0.474, 11.853], [7.08, 2.546, 10.149], [4.598, 0.019, 7.58], [3.506, 0.895, 5.279], [0.924, 6.164, 6.953], [7.426, 4.479, 6.335], [9.435, 8.549, 8.652], [0.667, 5.624, 12.964], [6.692, 8.887, 11.689], [1.912, 10.171, 6.884], [0.801, 6.593, 8.522], [9.848, 1.529, 6.286], [9.447, 7.381, 13.477], [7.232, 4.649, 12.477], [3.828, 8.836, 5.718], [7.327, 0.804, 12.105], [4.62, 3.964, 6.391], [6.004, 5.55, 13.022], [4.531, 4.42, 10.979], [0.202, 7.823, 9.478], [3.237, 8.404, 8.236], [4.883, 1.478, 11.451], [7.445, 5.725, 15.908], [3.364, 5.712, 12.947], [2.148, 9.351, 11.489], [7.57, 10.186, 7.535], [6.658, 3.154, 12.657], [2.565, 8.672, 6.762], [9.239, 9.529, 12.14], [9.697, 3.078, 6.693], [6.435, 2.006, 11.555], [5.041, 6.88, 11.082], [4.72, 5.652, 12.052], [2.15, 1.126, 6.162], [9.974, 0.565, 7.599], [9.91, 5.659, 6.569], [6.497, 2.114, 6.922], [3.193, 4.126, 10.085], [7.138, 0.727, 6.352], [7.894, 9.99, 11.399], [8.919, 4.444, 7.041], [8.658, 4.427, 8.66], [4.135, 9.626, 8.865], [7.339, 4.055, 9.568], [5.389, 9.023, 9.617], [2.01, 4.882, 12.588], [6.092, 4.233, 8.537], [1.172, 8.652, 12.594], [2.488, 2.455, 7.058], [8.942, 10.105, 8.418], [6.124, 3.7, 6.994], [1.508, 7.546, 6.279], [8.492, 1.073, 5.507], [7.437, 4.987, 10.888], [8.393, 10.458, 9.914], [10.058, 7.311, 10.888], [3.309, 4.565, 8.523], [6.03, 0.002, 5.406], [0.724, 1.404, 5.429], [2.844, 2.566, 10.207], [4.014, 3.086, 22.269], [5.764, 4.203, 22.551], [0.517, 5.613, 22.069], [5.757, 5.574, 24.02], [4.054, 4.652, 18.431], [7.55, 0.632, 20.003], [7.468, 5.924, 19.954], [7.517, 1.62, 23.66], [7.514, 0.363, 22.078], [9.376, 1.662, 20.313], [2.263, 0.324, 24.032], [5.842, 3.174, 18.757], [7.511, 8.337, 22.261], [5.697, 9.722, 20.461], [2.384, 9.832, 20.447], [9.525, 9.307, 16.687], [0.581, 10.455, 16.654], [3.93, 0.693, 20.006], [10.81, 5.745, 19.942], [2.405, 3.384, 18.614], [4.002, 5.614, 22.069], [9.306, 2.985, 18.807], [9.268, 4.202, 22.554], [9.261, 5.576, 24.021], [2.113, 9.019, 16.485], [5.789, 4.491, 20.371], [9.269, 0.324, 24.03], [5.764, 0.324, 24.034], [5.762, 9.454, 22.561], [3.923, 5.933, 19.934], [4.011, 0.362, 22.077], [4.055, 2.167, 18.537], [0.516, 3.087, 22.271], [4.008, 6.865, 23.654], [2.264, 4.204, 22.557], [0.578, 0.315, 19.951], [0.516, 0.364, 22.073], [0.51, 8.338, 22.264], [5.768, 2.767, 24.08], [2.256, 8.017, 24.084], [9.197, 4.42, 20.413], [1.983, 6.945, 19.649], [5.766, 1.76, 20.247], [4.015, 1.617, 23.66], [7.324, 7.327, 18.403], [2.534, 1.074, 16.765], [9.715, 6.438, 17.856], [2.267, 2.766, 24.087], [5.762, 8.014, 24.082], [9.256, 7.014, 20.179], [10.565, 1.259, 18.103], [7.509, 6.867, 23.65], [0.517, 4.173, 18.621], [7.507, 5.613, 22.065], [5.773, 8.566, 18.834], [9.262, 9.455, 22.557], [0.516, 1.616, 23.661], [2.101, 3.56, 16.4], [2.345, 4.511, 20.396], [9.049, 8.481, 18.477], [7.518, 3.088, 22.266], [9.258, 8.017, 24.081], [9.135, 3.493, 16.732], [0.738, 9.112, 18.555], [2.26, 9.455, 22.557], [4.01, 8.338, 22.27], [4.494, 10.203, 18.224], [7.598, 4.596, 18.416], [2.261, 5.575, 24.031], [9.265, 2.767, 24.087], [9.265, 9.666, 20.282], [0.51, 6.869, 23.654], [5.667, 2.106, 16.694], [5.643, 7.028, 20.202], [3.756, 1.836, 14.784], [4.013, 7.537, 18.253], [8.862, 5.256, 16.684], [7.408, 9.793, 18.495], [2.067, 1.788, 19.89], [5.016, 10.123, 15.629], [4.436, 0.846, 16.628], [7.539, 2.05, 18.552], [2.136, 2.446, 15.044], [2.002, 3.479, 13.465], [10.094, 5.572, 15.309], [2.228, 7.856, 17.842], [0.755, 1.279, 15.008], [1.78, 6.47, 17.027]]}, "run_times": ["melt and quench of 2 cells with the learned potential PET-MAD, 64 runs (160 atoms): 2,015 to 5,347 s each on 4 vCPUs (AMD EPYC, Intel Xeon).", "r²SCAN relaxation, 128 runs (160 atoms): 120 to 696 s each on 16 vCPUs (AMD EPYC, Intel Xeon).", "HSE06 single point, 4 runs (160 atoms): 704 to 788 s each on 16 vCPUs (AMD EPYC, Intel Xeon)."]}